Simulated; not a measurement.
{"formula": "TlCrP2Se7", "space_group": "C2", "property": "electric field gradients and quadrupole couplings", "method": {"name": "r²SCAN+rVV10", "program": "dft", "known_error": "In our tests on 74 crystals, none a known magnet or with a U, 83 quadrupole couplings lay typically 10% from the measured ones, but small ones can be far off, and in four salts with nearly degenerate d orbitals Fe's Mössbauer splittings were mostly 1.6 to 3 times too large."}, "notes": ["The gradients are for atoms at rest. Vzz is the tensor's principal value of largest size. A coupling is the size of eQVzz/h, for the isotope's tabulated quadrupole moment Q (Stone, IAEA, INDC(NDS)-0833, 2021). A site's number counts its element's sites in the structure's order.", "Spin–orbit coupling is left out, which can move the gradients at and beside Tl. In our tests it moved some heavy elements' by next to nothing, and Bi's in Bi₂Se₃ by over half.", "We haven't compared a gradient at Tl with measurement, so the known error doesn't cover it.", "The gradients are those of the magnetic state, whose order, uneven filling of the orbitals or slight distortion can give a site a gradient or an asymmetry that the structure's symmetry forbids. Where it makes a site's atoms differ, the largest is given. An NQR line leaves out the hyperfine field of that order, which would split it.", "The remaining notes are on the crystal's structure and ground state.", "Without a U, the gap in r²SCAN+rVV10 of a compound with moments on an open d shell can be several times too narrow.", "r²SCAN+rVV10 can choose the wrong magnetic order, or give one to a crystal that really has none."], "values": {"sites": {"Tl": {"Vzz_1e21_V_per_m2": 9.96, "asymmetry": 0.78}, "Cr": {"Vzz_1e21_V_per_m2": -0.79, "asymmetry": 0.28, "Vzz_axis": "towards a neighbouring Se", "isotope": "53Cr", "quadrupole_coupling_size_MHz": 2.87, "highest_NQR_line_MHz": 1.45}, "P": {"Vzz_1e21_V_per_m2": 2.56, "asymmetry": 0.18}, "Se1": {"Vzz_1e21_V_per_m2": -44.4, "asymmetry": 0.49}, "Se2": {"Vzz_1e21_V_per_m2": 44.2, "asymmetry": 0.4}, "Se3": {"Vzz_1e21_V_per_m2": 41.8, "asymmetry": 0.41}, "Se4": {"Vzz_1e21_V_per_m2": 44.1, "asymmetry": 0.51}}}, "structure": {"cell": {"a": 9.03, "b": 10.08, "c": 6.469, "beta": 97.59}, "sites": [["Tl", "2a", 0, 0, 0], ["Cr", "2b", 0, 0.6034, 0.5], ["P", "4c", 0.2022, 0.2559, 0.5796], ["Se", "2b", 0, 0.1178, 0.5], ["Se", "4c", 0.1463, 0.4348, 0.7409], ["Se", "4c", 0.1573, 0.6259, 0.2065], ["Se", "4c", 0.1779, 0.7741, 0.6914]], "relaxed_in": "r²SCAN+rVV10", "starting_structure": "a calculated one from the Open Quantum Materials Database"}, "ground_state": {"method": "r²SCAN+rVV10", "program": "dft", "energy_above_hull_meV_per_atom": 11, "magnetic_order": "antiferromagnetic"}, "notes_on_the_results": {"notes": ["By Löwdin's projections, Cr's d orbitals hold 4.74 electrons, and dxy + dx²−y² − (dxz + dyz)/2 − dz² is −0.01, with z along the axis of Vzz. These counts move charge from anions to cations, so they compare only between sites with like neighbours, and to about 0.03 electron. A positive imbalance makes Vzz more positive, but uneven p orbitals, which aren't counted, often outweigh it."]}, "run_times": {"this_property": ["r²SCAN+rVV10 single point with electric field gradients (22 atoms, 72 k-points, spin-polarised): 3.4 min on 16 vCPUs (Intel Xeon).", "r²SCAN+rVV10 single point (22 atoms, 72 k-points, spin-polarised): 2.8 min on 16 vCPUs (Intel Xeon).", "Together these used 99 vCPU-minutes."]}}